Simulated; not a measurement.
{"formula": "Ba2Au7Al12", "space_group": "P-6", "property": "relaxed structure and formation energy", "method": {"name": "r²SCAN", "program": "our DFT code", "known_error": "On alloys and other crystals with few anions or none in our tests, it missed measured formation enthalpies by 0.05 eV per atom and volumes by 1.5% on average. Its competing phases and elements may have used any of our builds. Put on one zero, their energies agreed within 0.13 meV per atom in nine of ten, but about one magnetic run in fifty ended in another state."}, "notes": ["A learned potential took the relaxation's first steps, and DFT finished it. No distortion of lower symmetry was looked for, except any that an order of spins or orbitals brings, so the crystal may be unstable against one.", "The values with spin–orbit coupling rest on a further run, with no atom moved. All the others leave it out. In our tests on six compounds, our DFT code and VASP differed by 0.01 eV per atom on average in the coupling's effect on the formation energy.", "The hull is built from a list of measured and predicted phases of these elements, in the same method. Most of those were relaxed by a learned potential and then loosely by DFT, which in a few left the potential's cell as it was.", "In our tests the cohesive energies of 22 transition metals missed by 0.4 eV per atom on average, and a compound carries its elements' errors in proportion.", "The states at the Fermi level are averaged over about 0.1 eV.", "A label such as Ba1 counts that element's sites, in the structure's order.", "The formation energy is relative to bcc Ba, fcc Au and fcc Al.", "Our list of phases has no other structure of this formula, so none was compared."], "structure": {"cell": {"a": 10.492, "c": 4.231}, "sites": [["Ba", "1a", 0, 0, 0], ["Ba", "1d", "1/3", "2/3", 0.5], ["Au", "1e", "2/3", "1/3", 0], ["Au", "3j", 0.0544, 0.4374, 0], ["Au", "3k", 0.2655, 0.2399, 0.5], ["Al", "3j", 0.1077, 0.7171, 0], ["Al", "3j", 0.3829, 0.1896, 0], ["Al", "3k", 0.0328, 0.2771, 0.5], ["Al", "3k", 0.5452, 0.4307, 0.5]], "relaxed_in": "r²SCAN", "before_relaxation": {"source": "a calculated one from the Alexandria database", "space_group": "P-6", "cell": {"a": 10.572, "c": 4.267}, "sites": [["Ba", "1a", 0, 0, 0], ["Ba", "1d", "1/3", "2/3", 0.5], ["Au", "1e", "2/3", "1/3", 0], ["Au", "3j", 0.0537, 0.4372, 0], ["Au", "3k", 0.2654, 0.2422, 0.5], ["Al", "3j", 0.1095, 0.7169, 0], ["Al", "3j", 0.3827, 0.1908, 0], ["Al", "3k", 0.0306, 0.2749, 0.5], ["Al", "3k", 0.5485, 0.4286, 0.5]]}}, "values": {"formation_energy_eV_per_atom": -0.49, "energy_above_hull_meV_per_atom": 67, "cohesive_energy_eV_per_atom": 3.88, "band_gap_eV": 0.0, "states_at_fermi_level_per_eV_per_atom": 0.32, "unenhanced_sommerfeld_coefficient_mJ_per_K2_per_mol_of_atoms": 0.74, "density_g_per_cm3": 8.14, "volume_Å3_per_atom": 19.21, "magnetic_order": "none", "formation_energy_with_spin_orbit_eV_per_atom": -0.523, "band_gap_with_spin_orbit_eV": 0.0, "states_at_fermi_level_with_spin_orbit_per_eV_per_atom": 0.32, "dimensions_of_bonding": 3, "is_polar": false, "nearest_neighbours_Å": {"Au–Al": 2.56, "Ba–Au": 3.4, "Ba–Al": 3.41}, "neighbours": {"Ba1": "6 Au at 3.40 Å and 12 Al (6 at 3.47, 3 at 3.48 and 3 at 3.67 Å)", "Ba2": "9 Al (6 at 3.41 and 3 at 3.71 Å) and 6 Au at 3.43 Å", "Au1": "9 Al (3 at 2.58 and 6 at 2.91 Å) [tricapped trigonal prism]", "Au2": "7 Al at 2.56 to 2.82 Å and 2 Ba at 3.43 Å", "Au3": "7 Al at 2.59 to 2.76 Å and 2 Ba at 3.40 Å", "Al1": "4 Au (2 at 2.59, 1 at 2.68 and 1 at 2.70 Å), 5 Al (1 at 2.79, 2 at 3.11 and 2 at 3.33 Å) and 3 Ba (2 at 3.41 and 1 at 3.67 Å)", "Al2": "4 Au (1 at 2.56, 1 at 2.58 and 2 at 2.63 Å), 7 Al at 2.79 to 3.23 Å and 1 Ba at 3.48 Å", "Al3": "4 Au (2 at 2.64, 1 at 2.66 and 1 at 2.76 Å), 5 Al (2 at 2.94, 1 at 2.96 and 2 at 3.11 Å) and 3 Ba (2 at 3.47 and 1 at 3.71 Å)", "Al4": "5 Au (1 at 2.60, 2 at 2.82 and 2 at 2.91 Å) and 7 Al at 2.96 to 3.33 Å"}, "shortest_distances_of_other_pairs_Å": {"Au–Au": 3.65}, "lowest_mixture_of_other_formulas": [{"formula": "BaAu2Al4", "space_group": "Pnma", "share_of_atoms": 0.4, "formation_energy_eV_per_atom": -0.553, "structure_is_from": "Alexandria"}, {"formula": "AuAl2", "space_group": "Fm-3m", "share_of_atoms": 0.371, "formation_energy_eV_per_atom": -0.483, "structure_is_from": "the Materials Project"}, {"formula": "Ba2Au5Al5", "space_group": "Amm2", "share_of_atoms": 0.229, "formation_energy_eV_per_atom": -0.685, "structure_is_by_analogy": true}], "energy_above_that_mixture_meV_per_atom": 67}, "notes_on_the_results": {"notes": ["No lower state came from starting with parallel spins."]}, "run_times": {"relaxation_and_ground_state": ["The learned potential PET-MAD, first guess at the structure, which DFT may not use (21 atoms): 18 s on 4 vCPUs (Intel Xeon).", "Our DFT code, r²SCAN single point, 2 runs (21 atoms): 36 s (144 k-points, light settings) and 40 s (54 k-points, spin-polarised) on 4 vCPUs (AMD EPYC).", "Our DFT code, r²SCAN single point, 3 runs (21 atoms): from 10 s (144 k-points, spin-polarised, light settings) to 15 s (300 k-points) on 16 vCPUs (AMD EPYC), summing to 37 s.", "Our DFT code, r²SCAN relaxation (21 atoms, 144 k-points, 5 steps): 12 s on 16 vCPUs (AMD EPYC).", "Our DFT code, r²SCAN single point with band energies (21 atoms, 144 k-points, bands at 109 k-points): 32 s on 16 vCPUs (AMD EPYC).", "Our DFT code, r²SCAN single point with density of states (21 atoms, 63 k-points, 504-point k-mesh for the density of states): 19 s on 16 vCPUs (AMD EPYC).", "Our DFT code, r²SCAN+SOC single point with density of states (21 atoms, 63 k-points, 504-point k-mesh for the density of states): 63 s on 16 vCPUs (AMD EPYC).", "Together these used 50 vCPU-minutes."]}}